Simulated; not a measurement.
{"formula": "CoTe2", "space_group": "P6_3mc", "property": "relaxed structure and formation energy", "method": {"name": "r²SCAN+rVV10", "program": "dft", "known_error": "On layered crystals in our tests, it missed measured formation enthalpies by 0.08 eV per atom and volumes by 1.9% on average. Its competing phases and elements may have used any of our builds. Put on one zero, their energies agreed within 0.13 meV per atom in nine of ten, but about one magnetic run in fifty ended in another state."}, "notes": ["A learned potential took the relaxation's first steps, and DFT finished it. No distortion of lower symmetry was looked for, except any that an order of spins or orbitals brings, so the crystal may be unstable against one.", "The values with spin–orbit coupling rest on a further run, with no atom moved. All the others leave it out.", "The hull is built from a list of measured and predicted phases of these elements, in the same method. Most of those were relaxed by a learned potential and then loosely by DFT, which in a few left the potential's cell as it was.", "In our tests the cohesive energies of 22 transition metals missed by 0.4 eV per atom on average, and a compound carries its elements' errors in proportion.", "The states at the Fermi level are averaged over about 0.1 eV.", "A label such as Te1 counts that element's sites, in the structure's order."], "values": {"formation_energy_eV_per_atom": -0.157, "energy_above_hull_meV_per_atom": 35, "cohesive_energy_eV_per_atom": 3.49, "band_gap_eV": 0.0, "states_at_fermi_level_per_eV_per_atom": 0.44, "unenhanced_sommerfeld_coefficient_mJ_per_K2_per_mol_of_atoms": 1.05, "density_g_per_cm3": 7.56, "volume_Å3_per_atom": 22.99, "magnetic_order": "none", "formation_energy_with_spin_orbit_eV_per_atom": -0.156, "band_gap_with_spin_orbit_eV": 0.0, "states_at_fermi_level_with_spin_orbit_per_eV_per_atom": 0.46, "dimensions_of_bonding": 2, "is_polar": true, "nearest_neighbours_Å": {"Co–Te": 2.53}, "neighbours": {"Co": "6 Te at 2.53 Å [CoTe₆ octahedron, angles 86 to 94°]", "Te1": "3 Co at 2.53 Å", "Te2": "3 Co at 2.53 Å"}, "shortest_distances_of_other_pairs_Å": {"Co–Co": 3.71}, "lowest_mixture_of_other_formulas": [{"formula": "Co19Te34", "space_group": "P-1", "share_of_atoms": 0.707, "formation_energy_eV_per_atom": -0.164, "structure_is_from": "the Materials Project"}, {"formula": "Co3Te8", "space_group": "R-3", "share_of_atoms": 0.293, "formation_energy_eV_per_atom": -0.129, "structure_is_by_analogy": true}], "energy_above_that_mixture_meV_per_atom": -3}, "measured": ["Measured on CoTe2 (Pnnm): Sommerfeld coefficient 4.15 mJ/(K² mol of atoms) (below 7 K, from the heat capacity, on a single crystal).", "Measured on CoTe2 (Pnnm): band gap 0 eV (a metal, no gap).", "Measured on CoTe2 (marcasite, Pnnm): cohesive energy 3.1 eV per atom (atomization enthalpy at 298 K, emf cell).", "Measured on CoTe2 (marcasite, Pnnm): density 8 g/cm³ (from X-ray cell).", "Measured on CoTe2 (Pnnm): formation enthalpy -19.5 kcal/mol, or -0.282 eV/atom (measured at 603-723 K, corrected to 298 K with estimated heat capacity change, emf cell).", "Measured on CoTe2 (Pnnm): formation enthalpy -19.5 kcal/mol (measured at 603-723 K, corrected to 298 K with estimated heat capacity change, emf cell).", "Measured on CoTe2 (Pnnm): volume 21.60 Å³/atom (diffraction)."], "structure": {"cell": {"a": 3.708, "c": 11.582}, "sites": [["Co", "2b", "1/3", "2/3", 0], ["Te", "2a", 0, 0, 0.1169], ["Te", "2b", "1/3", "2/3", 0.3836]], "relaxed_in": "r²SCAN+rVV10", "before_relaxation": {"source": "a calculated one from the Open Quantum Materials Database", "space_group": "Cmc2_1", "cell": {"a": 3.732, "b": 6.489, "c": 11.698}, "sites": [["Co", "4a", 0, 0.2196, 0], ["Te", "4a", 0, 0.1116, 0.3848], ["Te", "4a", 0, 0.4487, 0.6153]]}}, "notes_on_the_results": {"notes": ["The crystal's relaxation began in space group Cmc2_1 with 6 atoms in the primitive cell, and ended within 0.03 Å of the higher symmetry of space group P6_3mc.", "Through its 6 Te, Co shares edges with 6 Co.", "The strongest bonds, judged by their lengths, form layers, and the shortest contact between those is Te–Te at 3.76 Å.", "The formation energy is relative to ferromagnetic fcc Co (lower in r²SCAN+rVV10 than its usual form) and trigonal Te.", "The crystal lies 35 meV per atom above another structure of this formula, a measured one (COD 1011357) in space group Pnnm. That structure has a formation energy of −0.192 eV per atom and 22.0 Å³ per atom, and is listed with 6 atoms in its primitive cell. On its own mesh of k-points, that structure's gap is zero in r²SCAN+rVV10 (a full calculation may find another magnetic order, and a gap that differs by about 1 eV).", "No lower state came from starting with parallel or opposed spins."]}, "run_times": {"relaxation_and_ground_state": ["The learned potential PET-OMat, first guess at the structure, which DFT may not use (6 atoms): 10 s on 4 vCPUs (AMD EPYC).", "r²SCAN+rVV10 single point, 8 runs (6 atoms): from 15 s (72 k-points, spin-polarised) to 49 s (288 k-points, spin-polarised, light settings) on 4 vCPUs (Intel Xeon), summing to 4.2 min.", "r²SCAN+rVV10 single point, 8 runs (spin-polarised, light settings): from 8 s (6 atoms, 324 k-points) to 27 s (12 atoms, 144 k-points) on 16 vCPUs, summing to 2.1 min.", "r²SCAN+rVV10 relaxation, 3 runs (6 atoms): from 16 s (300 k-points, 2 steps) to 30 s (300 k-points, 8 steps) on 16 vCPUs (Intel Xeon), summing to 70 s.", "r²SCAN+rVV10 single point with band energies (6 atoms, 324 k-points, bands at 274 k-points): 47 s on 16 vCPUs (Intel Xeon).", "r²SCAN+rVV10 single point with density of states (6 atoms, 192 k-points, 1,536-point k-mesh for the density of states): 10 s on 16 vCPUs (Intel Xeon).", "r²SCAN+rVV10+SOC single point with density of states (6 atoms, 192 k-points, 1,536-point k-mesh for the density of states): 46 s on 16 vCPUs (Intel Xeon).", "Together these used 96 vCPU-minutes."]}}